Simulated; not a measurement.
{"formula": "Y2RhIrAl4", "space_group": "Amm2", "property": "Bader charges", "method": {"name": "r²SCAN, with Bader's analysis of the density", "program": "our DFT code", "known_error": "In our tests on over 100 crystals, our DFT code's and VASP's mean charges of an element differed by 0.01 e in the median, and by about 0.3 e at most, in perchlorates, where our DFT code's match a calculation with all the electrons."}, "notes": ["Sites are numbered by element in the order of the structure's list, and are given only where an element's atoms differ by 0.05 e or more.", "A Bader charge is not an oxidation state: in a salt it's usually smaller, and in an alloy it also counts how the atoms share the space.", "Our own script averages the atoms' charges, and gives any maximum of the density on a bond between two like atoms of a non-metal or metalloid to those atoms.", "Electrons between the atoms, as in an electride, count as an atom's unless the density has a maximum there.", "The values leave out spin–orbit coupling."], "structure": {"cell": {"a": 7.121, "b": 4.165, "c": 10.224}, "sites": [["Y", "2a", 0, 0, 0], ["Y", "2b", 0.5, 0, 0.1271], ["Rh", "2a", 0, 0, 0.2762], ["Ir", "2b", 0.5, 0, 0.8474], ["Al", "4c", 0.1939, 0, 0.7204], ["Al", "4c", 0.3055, 0, 0.4044]], "relaxed_in": "r²SCAN", "starting_structure": "a calculated one from the Open Quantum Materials Database"}, "values": {"mean_charges_e": {"Y": 1.68, "Rh": -3.65, "Ir": -4.3, "Al": 1.15}, "charges_of_unlike_sites_e": {"Al1": 1.11, "Al2": 1.19}, "mean_basin_volumes_Å3": {"Y": 15.9, "Rh": 33.2, "Ir": 37.1, "Al": 12.4}}, "ground_state": {"method": "r²SCAN", "program": "our DFT code", "energy_above_hull_meV_per_atom": 31, "magnetic_order": "none"}, "run_times": {"this_property": ["Our DFT code, r²SCAN single point with Bader charges (8 atoms, 600 k-points): 41 s on 4 vCPUs (AMD EPYC)."]}}